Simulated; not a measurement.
{"formula": "BaSrPd2P2", "space_group": "P-3m1", "property": "surface energy and work function", "of": {"face": "(1 0 -1 0)", "termination": "P (out of PdP), with Pd (out of PdP) at 1.20 Å and BaSr at 2.41 Å beneath it as cut"}, "method": {"name": "r²SCAN on a slab", "program": "dft", "known_error": "In our r²SCAN tests, work functions were 0.2 eV too low on average and up to 0.7 (37 faces of 16 crystals), and five elements' mean surface energies within 21% of measurement; compounds' are untested."}, "notes": ["The surface stress is rough: in our test on one face of a metal, it went from 0.8 to 1.9 N/m with the mesh and the thickness.", "The cut isn't flat, but goes round some atoms.", "The cut breaks 10.4 Ba–P (3.40 Å), 10.4 Sr–P (3.27 Å), 5.2 Pd–P (2.41 Å) and 5.2 Sr–Pd (3.27 Å) bonds per nm², for the two new faces together.", "The slab is bare and stoichiometric. A learned potential (PET-OMat) chose its cut and starting positions, from which r²SCAN relaxed it. A reconstruction may have been missed, and no other thickness was tried."], "caution": "Some of these results are doubtful; see the notes after them.", "structure": {"cell": {"a": 4.173, "c": 9.236}, "sites": [["Ba", "1a", 0, 0, 0], ["Sr", "1b", 0, 0, 0.5], ["Pd", "2d", "1/3", "2/3", 0.2605], ["P", "2d", "1/3", "2/3", 0.7396]], "relaxed_in": "r²SCAN", "starting_structure": "a calculated one from the Alexandria database", "slab": {"atoms": 24, "thickness_A": 14.5, "surface_cell": {"a": 4.17, "b": 9.24, "gamma": 90.0}}}, "values": {"surface_energy_J_per_m2": 1.12, "work_function_eV": 4.53, "tensile_surface_stress_averaged_over_directions_N_per_m": 0.1, "outer_atoms_move_out_from_slab_middle_A": {"P": -0.24}}, "ground_state": {"method": "r²SCAN", "program": "dft", "energy_above_hull_meV_per_atom": 18, "magnetic_order": "none"}, "notes_on_the_results": {"notes": ["Those differ slightly, which adds to the error of any difference between the runs, and can by itself fail a check.", "The final run, on a finer mesh than the relaxation's, leaves forces of up to 0.16 eV/Å, so the moves are rough.", "Another cut of this face gives 1.08 J/m²."]}, "run_times": {"this_property": ["The learned potential PET-OMat, first guess at the structure, which DFT may not use (6 atoms): 7 s on 4 vCPUs (Intel Xeon).", "The learned potential PET-OMat, screening and relaxations of candidate slabs, 4 runs (at most 112 atoms): from 28 s (1 face) to 3.2 min (13 faces) on 16 vCPUs (AMD EPYC), summing to 4.9 min.", "r²SCAN relaxation in a fixed cell, 4 runs (cell with vacuum): from 40 s (24 atoms, 45 k-points, 5 steps) to 2.4 min (48 atoms, 20 k-points, 6 steps) on 16 vCPUs (Intel Xeon), summing to 5.6 min.", "r²SCAN single point, 5 runs: from 47 s (12 atoms, 832 k-points) to 94 s (48 atoms, 42 k-points, cell with vacuum) on 16 vCPUs (Intel Xeon), summing to 6.3 min.", "r²SCAN single point, 2 runs (6 atoms): 76 s (1,404 k-points) and 88 s (1,495 k-points) on 4 vCPUs (Intel Xeon).", "r²SCAN single point (24 atoms, 104 k-points, cell with vacuum): 99 s on 16 vCPUs (Intel Xeon).", "Together these used 5.1 vCPU-hours.", "These runs were for 4 cuts of its faces together."]}}